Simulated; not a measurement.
{"material": "amorphous SiO₂/largely crystalline HfO₂ with an oxide layer of 75% Cs and 25% Pb", "family": "dipole layers between amorphous silica and largely crystalline hafnia", "design": {"dopant": "Cs", "codopant": "Pb", "share": 25}, "added_cations_1e14_per_cm2": {"Cs": 5.44, "Pb": 1.81}, "method": "Learned potentials made this structure. NEP89 quenched the two films, and PET-MAD relaxed them, and then, with every mass set to 25 u, melted the middle of the stack at 5000 K, held it at 3200 K for 4.5 ps, cooled it to 1400 K in 9 ps and then to 100 K, and relaxed it. r²SCAN at 500 eV (PAW, Γ point, dipole correction) then relaxed it for up to 12 steps, towards 0.12 eV/Å. Atoms tagged 0 stayed where the potentials put them, and those tagged 2 moved as one body. The undoped stacks' and crystalline oxides' values were calculated beforehand in the DFT code, with the same PAW files. A threshold shift is the vacuum step of a blank, which is the same stack with a layer of HfO₂, less this stack's.", "check_against_measurements": "This method missed its check: for six elements, differences between mean shifts were 0.32 V off, where 0.25 was allowed and predicting no change gives 0.44. That supports a large change's direction, and not its size. The other quantities are unchecked. No measured shift was compared for Cs. No measured shift was compared for Pb.", "limits": "There is no silicon channel, gate metal or fixed charge, and the layer was put at the interface by hand. The potentials have no explicit long-range electrostatics. PET-MAD's energies favour large dipoles more than r²SCAN's do, so it probably exaggerates differences between layers. The slab's free faces can set its gap. The melt's height is fixed by an assumed volume for each oxide, which the added thickness mostly repeats.", "note": "This is one small glass. Its step scatters from glass to glass by 0.6 to 1.2 V, depending on the layer, so only the mean of many is a prediction. A state's shares are as the DFT code divides it among the atoms, and another division would give other shares.", "zero_of_the_shifts": "The blank only adds HfO₂ to HfO₂, which should shift nothing, yet its vacuum step lies 0.26 ± 0.05 V from that of the stack with no layer, for an unknown cause. So the zero of these shifts is unsure by about that much, and those from the blank were mostly more negative than the measured ones.", "threshold_shift_of_all_cells_V": {"mean": -2.036, "standard_error": 0.105, "cells": 127, "mean_from_the_stack_with_no_layer": -1.767}, "r2SCAN": {"vacuum_step_hafnia_less_silica_eV": -0.331, "slab_gap_eV": 3.978, "highest_filled_state_shares": {"Si": 0.0, "O": 0.89, "Hf": 0.03, "Cs": 0.01, "Pb": 0.07}, "lowest_empty_state_shares": {"Si": 0.23, "O": 0.65, "Hf": 0.0, "Cs": 0.09, "Pb": 0.02}, "threshold_shift_V": -1.295, "largest_force_left_eV_per_angstrom": 0.119, "dopants": {"Cs": {"effective_coordination_number": 4.96, "oxygen_bond_angstrom": 3.079, "share_of_its_oxygens_on_Si": 0.45, "share_of_its_oxygens_on_Hf": 0.55}, "Pb": {"effective_coordination_number": 3.11, "oxygen_bond_angstrom": 2.257, "share_of_its_oxygens_on_Si": 0.43, "share_of_its_oxygens_on_Hf": 0.57}}, "Si_O_Si_bridges": 46, "oxygens_on_one_Si": 4, "O_O_bonds": 0}, "structure_from_the_learned_potentials": {"cell_angstrom": [10.5, 10.5, 30.0], "elements": "Si Si O O Si O O Si O Si Si Si O O O O Si Si O O O O Si O O O O O Si O Si O O O O O Si O Si O Si O O O O O O O O O Si O Si Si Si Si O Si O O O O O Si Si O O O O O O Si O O O O O O Hf O O O O O Hf O O Hf O Hf O O Hf O O O Hf Hf O Hf Hf O O Hf O O O O Hf Hf O Hf Hf Hf O O O O Hf O O O O O O O Hf O Hf Hf O O Hf O O O O Hf Hf Hf O Hf O O Cs O Pb Cs Cs Cs O Cs O O Cs O Pb", "tags": "1001111011100101110100101010010110101001110001111110100011100001001110101122122121122222211111211212222112122221212111122211111121222121212111221111111111111", "positions_angstrom": [[7.151, 4.714, 12.861], [10.06, 7.42, 6.163], [2.42, 7.739, 7.302], [3.669, 8.139, 9.628], [0.757, 10.411, 13.8], [0.614, 3.495, 9.283], [6.224, 5.811, 9.779], [6.4, 3.985, 6.71], [5.658, 10.244, 10.544], [2.474, 1.535, 11.802], [8.255, 2.561, 11.298], [7.18, 6.887, 5.857], [9.618, 8.591, 7.215], [4.074, 1.368, 11.893], [2.889, 2.609, 8.226], [0.659, 9.329, 9.698], [0.535, 3.53, 10.885], [7.539, 4.957, 9.335], [6.654, 5.325, 5.767], [0.154, 5.044, 11.368], [2.307, 5.9, 5.506], [6.117, 7.909, 5.126], [5.035, 5.322, 10.782], [0.992, 3.598, 6.7], [4.146, 4.308, 9.882], [8.722, 7.001, 5.298], [9.818, 7.597, 11.241], [6.251, 1.048, 8.274], [8.091, 9.01, 7.58], [5.725, 4.619, 12.063], [3.432, 8.661, 8.152], [1.996, 0.807, 10.448], [1.876, 1.001, 13.196], [0.709, 1.144, 8.147], [8.222, 5.752, 12.151], [4.889, 4.062, 7.279], [9.407, 6.061, 11.072], [2.571, 5.163, 7.98], [4.986, 8.916, 5.752], [1.865, 7.778, 11.509], [1.521, 0.078, 9.088], [0.212, 9.709, 12.365], [0.806, 8.001, 5.259], [0.138, 6.085, 6.924], [6.625, 2.439, 6.129], [10.011, 0.76, 14.389], [7.738, 1.176, 10.668], [6.922, 5.192, 14.354], [9.87, 2.518, 11.378], [8.848, 5.878, 9.562], [3.443, 7.927, 11.2], [2.778, 10.134, 8.145], [0.54, 8.666, 11.196], [1.266, 2.675, 8.035], [3.678, 4.028, 8.346], [6.469, 0.862, 6.649], [4.172, 6.505, 11.484], [4.978, 10.476, 12.034], [7.736, 3.148, 12.747], [7.447, 4.266, 7.909], [7.717, 10.283, 6.593], [4.834, 8.659, 7.358], [3.55, 8.438, 5.065], [6.849, 0.286, 9.616], [1.484, 5.181, 6.754], [7.299, 7.582, 7.343], [1.927, 3.09, 11.62], [7.795, 9.559, 9.084], [1.366, 9.373, 14.822], [5.354, 0.035, 5.724], [3.991, 9.139, 12.098], [2.321, 7.546, 5.687], [4.933, 4.272, 20.593], [0.015, 10.26, 20.021], [3.637, 4.345, 24.884], [6.082, 7.839, 24.932], [7.995, 0.812, 21.233], [6.402, 6.087, 23.12], [7.519, 0.839, 23.4], [3.714, 5.874, 18.912], [3.681, 6.084, 22.924], [2.703, 9.777, 19.172], [1.308, 1.256, 17.519], [8.936, 9.587, 22.923], [7.52, 4.338, 23.406], [8.89, 7.839, 24.88], [3.636, 0.84, 24.875], [2.27, 7.836, 23.401], [6.077, 0.835, 24.925], [1.283, 3.505, 17.945], [5.213, 0.775, 21.1], [10.012, 7.44, 20.457], [9.026, 9.343, 20.802], [5.286, 2.272, 18.969], [8.884, 0.841, 24.876], [0.001, 3.401, 16.456], [6.397, 8.106, 18.818], [10.184, 6.087, 24.509], [6.12, 7.779, 16.917], [2.271, 4.338, 23.406], [4.935, 9.585, 24.503], [6.401, 2.589, 23.117], [1.156, 9.588, 23.122], [8.388, 6.073, 20.798], [7.722, 3.69, 10.298], [6.081, 4.334, 24.935], [9.973, 4.757, 20.769], [8.929, 2.592, 22.923], [4.933, 6.086, 24.511], [2.267, 0.839, 23.404], [3.68, 2.595, 22.925], [1.024, 5.977, 20.457], [7.522, 7.837, 23.405], [4.088, 2.464, 20.836], [1.152, 6.086, 23.114], [2.804, 2.709, 19.325], [2.988, 3.85, 16.947], [0.952, 5.406, 18.583], [9.026, 2.809, 20.69], [8.888, 4.345, 24.881], [3.684, 9.585, 22.919], [1.15, 2.588, 23.114], [2.613, 0.869, 21.283], [2.444, 7.509, 21.163], [2.373, 4.68, 21.282], [0.209, 2.548, 19.624], [1.508, 0.889, 19.5], [5.75, 4.655, 16.974], [10.183, 9.586, 24.51], [4.076, 6.077, 20.835], [0.832, 7.835, 24.931], [0.826, 0.839, 24.933], [4.932, 2.588, 24.51], [7.842, 9.552, 19.145], [0.831, 4.335, 24.932], [7.62, 4.251, 21.319], [3.64, 7.838, 24.874], [3.983, 9.59, 20.614], [10.182, 2.588, 24.508], [4.449, 4.094, 18.294], [7.616, 7.89, 21.364], [6.636, 0.887, 19.594], [6.406, 9.586, 23.112], [8.93, 6.089, 22.923], [8.039, 8.804, 13.653], [7.417, 6.401, 19.134], [5.171, 6.235, 15.636], [0.832, 8.241, 17.454], [1.763, 4.488, 14.276], [8.571, 5.405, 16.794], [5.899, 0.054, 13.297], [6.335, 2.233, 15.148], [5.321, 9.885, 18.981], [5.064, 7.814, 20.45], [3.736, 10.308, 16.253], [7.978, 2.327, 19.114], [9.78, 1.304, 16.538]]}, "structure_after_r2SCAN": {"cell_angstrom": [10.5, 10.5, 30.0], "elements": "Si Si O O Si O O Si O Si Si Si O O O O Si Si O O O O Si O O O O O Si O Si O O O O O Si O Si O Si O O O O O O O O O Si O Si Si Si Si O Si O O O O O Si Si O O O O O O Si O O O O O O Hf O O O O O Hf O O Hf O Hf O O Hf O O O Hf Hf O Hf Hf O O Hf O O O O Hf Hf O Hf Hf Hf O O O O Hf O O O O O O O Hf O Hf Hf O O Hf O O O O Hf Hf Hf O Hf O O Cs O Pb Cs Cs Cs O Cs O O Cs O Pb", "tags": "1001111011100101110100101010010110101001110001111110100011100001001110101122122121122222211111211212222112122221212111122211111121222121212111221111111111111", "positions_angstrom": [[7.169, 4.584, 12.87], [10.06, 7.42, 6.163], [2.42, 7.739, 7.302], [3.669, 8.106, 9.611], [0.591, 10.44, 13.723], [0.637, 3.499, 9.285], [6.257, 5.768, 9.809], [6.4, 3.985, 6.71], [5.607, 10.223, 10.493], [2.486, 1.467, 11.796], [8.288, 2.48, 11.263], [7.18, 6.887, 5.857], [9.618, 8.591, 7.215], [4.074, 1.272, 11.952], [2.889, 2.609, 8.226], [0.634, 9.298, 9.662], [0.567, 3.484, 10.891], [7.558, 4.904, 9.356], [6.654, 5.325, 5.767], [0.178, 4.982, 11.4], [2.307, 5.9, 5.506], [6.117, 7.909, 5.126], [5.057, 5.274, 10.799], [0.992, 3.598, 6.7], [4.164, 4.279, 9.874], [8.722, 7.001, 5.298], [9.806, 7.527, 11.239], [6.251, 1.048, 8.274], [8.091, 9.01, 7.58], [5.741, 4.559, 12.072], [3.432, 8.661, 8.152], [2.016, 0.745, 10.44], [1.818, 0.94, 13.165], [0.709, 1.144, 8.147], [8.234, 5.644, 12.158], [4.889, 4.062, 7.279], [9.422, 5.98, 11.092], [2.571, 5.163, 7.98], [4.986, 8.916, 5.752], [1.849, 7.745, 11.462], [1.506, 0.056, 9.081], [0.161, 9.659, 12.309], [0.806, 8.001, 5.259], [0.138, 6.085, 6.924], [6.625, 2.439, 6.129], [9.858, 0.826, 14.238], [7.75, 1.1, 10.653], [7.008, 5.012, 14.379], [9.905, 2.442, 11.328], [8.883, 5.796, 9.574], [3.432, 7.869, 11.178], [2.778, 10.134, 8.145], [0.511, 8.612, 11.155], [1.266, 2.675, 8.035], [3.678, 4.028, 8.346], [6.469, 0.862, 6.649], [4.17, 6.456, 11.461], [4.991, 10.386, 12.019], [7.763, 3.04, 12.706], [7.447, 4.266, 7.909], [7.717, 10.283, 6.593], [4.834, 8.659, 7.358], [3.55, 8.438, 5.065], [6.829, 0.254, 9.609], [1.484, 5.181, 6.754], [7.299, 7.582, 7.343], [1.962, 3.027, 11.601], [7.778, 9.532, 9.076], [1.093, 9.464, 14.881], [5.354, 0.035, 5.724], [3.974, 9.079, 12.079], [2.321, 7.546, 5.687], [5.161, 3.447, 20.534], [0.222, 9.377, 19.834], [3.891, 3.51, 24.823], [6.336, 7.004, 24.871], [8.244, -0.017, 21.169], [6.656, 5.252, 23.059], [7.773, 0.005, 23.338], [4.195, 5.13, 18.766], [3.935, 5.249, 22.862], [2.942, 8.935, 19.128], [1.614, 0.514, 17.55], [9.19, 8.752, 22.862], [7.774, 3.504, 23.345], [9.144, 7.005, 24.819], [3.89, 0.005, 24.814], [2.525, 7.002, 23.34], [6.331, -0.0, 24.864], [1.51, 2.722, 18.071], [5.489, -0.062, 21.058], [10.213, 6.636, 20.421], [9.26, 8.51, 20.734], [5.562, 1.437, 18.904], [9.138, 0.007, 24.815], [0.108, 2.586, 16.709], [6.587, 7.26, 18.818], [10.438, 5.252, 24.448], [6.358, 6.99, 16.906], [2.525, 3.504, 23.345], [5.19, 8.75, 24.442], [6.655, 1.755, 23.056], [1.41, 8.753, 23.06], [8.584, 5.235, 20.734], [7.736, 3.601, 10.265], [6.335, 3.5, 24.874], [10.167, 3.937, 20.635], [9.184, 1.758, 22.862], [5.187, 5.251, 24.45], [2.521, 0.004, 23.343], [3.934, 1.76, 22.864], [1.209, 5.204, 20.483], [7.776, 7.002, 23.344], [4.368, 1.624, 20.789], [1.406, 5.252, 23.053], [3.073, 1.871, 19.316], [3.174, 3.054, 16.969], [1.309, 4.687, 18.611], [9.24, 1.97, 20.633], [9.142, 3.51, 24.82], [3.938, 8.75, 22.858], [1.404, 1.753, 23.053], [2.878, 0.02, 21.237], [2.67, 6.696, 21.109], [2.604, 3.885, 21.205], [0.498, 1.7, 19.726], [1.752, 0.032, 19.494], [5.992, 3.784, 16.855], [10.437, 8.752, 24.449], [4.283, 5.24, 20.744], [1.086, 7.0, 24.87], [1.081, 0.004, 24.872], [5.187, 1.753, 24.449], [8.052, 8.687, 19.096], [1.085, 3.5, 24.87], [7.84, 3.412, 21.257], [3.894, 7.003, 24.813], [4.223, 8.763, 20.58], [10.436, 1.753, 24.447], [4.724, 3.25, 18.224], [7.838, 7.064, 21.295], [6.881, 0.025, 19.529], [6.661, 8.751, 23.051], [9.184, 5.255, 22.862], [7.995, 8.453, 13.794], [7.63, 5.548, 19.067], [5.228, 5.507, 15.774], [1.32, 7.449, 17.345], [1.598, 3.744, 14.518], [8.808, 4.774, 16.712], [5.971, -0.121, 13.235], [7.086, 1.668, 15.173], [5.537, 9.048, 18.942], [5.29, 6.994, 20.48], [3.868, 10.092, 16.079], [8.272, 1.434, 19.022], [10.096, 0.412, 16.594]]}, "run_times": ["melt and quench of 2 cells with the learned potential PET-MAD, 64 runs (157 atoms): 2,016 to 4,639 s each on 4 vCPUs (AMD EPYC, Intel Xeon).", "r²SCAN relaxation, 127 runs (157 atoms): 111 to 1,214 s each on 16 vCPUs (AMD EPYC, Intel Xeon).", "HSE06 single point, 4 runs (157 atoms): 427 to 659 s each on 16 vCPUs (AMD EPYC)."]}